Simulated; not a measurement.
{"formula": "SnAs2", "space_group": "Pa-3", "property": "optical response and colour of a metal", "method": {"name": "r²SCAN+rVV10", "program": "dft", "known_error": "In our tests on 21 metals, its reflectance near 633 nm missed the measured one by 4 percentage points in the median, but by 19 to 28 in copper, TiN and AuAl₂, and in an earlier test by 38 in VN."}, "notes": ["The spectrum is that of independent particles, without local fields or spin–orbit coupling. The free electrons' damping isn't calculated, but taken as 0.1 eV. The transitions between bands are smeared by 0.1 eV, and their lifetimes, which would smooth peaks and dips, are left out.", "A reflectance is a flat surface's at normal incidence, and the colour is that of its mirror reflection in daylight. They and ε are means over polarisations. The film is free-standing and has that mean ε, and the sunlight is AM1.5G. The sphere is far smaller than the wavelength, and a value for a range is a mean over photon energy. The dip is the lowest clear local minimum from 390 to 750 nm, and its place is only rough.", "The lowest plasmon is taken as the first energy at which ε₁ rises through zero with an ε₂ under 2, or under 5 if that zero is sharp. The strongest peak of energy loss can lie far higher. Over 8 eV ε₁ often grazes zero, so the plasmon can be many eV wide, and another zero could have counted. Its energy hasn't been tested against measurement."], "values": {"unscreened_plasma_energy_of_free_electrons_eV": 3.06, "lowest_plasmon_eV": 16.63, "interband_onset_eV": null, "reflectance_percent": {"450 nm": 53, "550 nm": 52, "633 nm": 52, "650 nm": 53}, "permittivity_at_633_nm": {"ε1": 11, "ε2": 25}, "dip_in_reflectance": {"wavelength_nm": 510, "reflectance_percent": 48}, "interband_ε2": {"0.5 eV": 32, "0.75 eV": 19, "1 eV": 14, "1.25 eV": 12, "1.5 eV": 15, "2 eV": 24, "3 eV": 20, "5 eV": 12}, "colour_CIELAB": {"L*": 77, "a*": 2, "b*": 0, "C*": 3}, "sunlight_absorbed_by_an_opaque_piece_percent": 50, "daylight_through_a_10_nm_film_percent": 19, "absorption_of_a_small_sphere_in_water_um2_per_um3": {"400 to 700 nm": 10, "700 to 1350 nm": 3.8}, "mean_interband_ε2_from_800_to_2500_nm": 17}, "structure": {"cell": {"a": 6.589}, "sites": [["Sn", "4a", 0, 0, 0], ["As", "8c", 0.3953, 0.3953, 0.3953]], "relaxed_in": "r²SCAN+rVV10", "starting_structure": "a calculated one, made by putting other elements into a structure from the Materials Project or the Crystallography Open Database and relaxing it with the learned potential PET-OMat"}, "ground_state": {"method": "r²SCAN+rVV10", "program": "dft", "energy_above_hull_meV_per_atom": 23, "magnetic_order": "none"}, "notes_on_the_results": {"notes": ["The mean ε₁ first rises through zero at 0.78 eV, but with an ε₂ of 20 that is too damped to count as a plasmon. The lowest zero that is sharp, or has little loss, is the plasmon at 16.63 eV.", "Up to 8 eV, the mean ε₂ of the transitions between bands has local peaks of 26 at 1.8 eV and 17 at 4.1 eV. It is already over 1 at 0.3 eV, the lowest energy that is looked at, so no onset is given. A clear window, in which it stays under 1 just above the plasmon, is looked for only where the plasmon lies under 5 eV.", "The absorption of a small sphere of it in water has no strong, clear peak between 0.5 and 5 eV, but rises to 44 μm² per μm³ by 5 eV. The sphere's plasmon needs ε₁ near −3.5 and a small ε₂.", "The remaining notes are on the crystal's structure and ground state.", "Another structure of this formula, one built by analogy with a form of GeAs₂, in space group Pbam, lies 5 meV per atom below the crystal."]}, "run_times": {"this_property": ["r²SCAN+rVV10 single point with independent-particle optics (12 atoms, 250 k-points, 172 bands, k·p interpolation between the k-points): 71 s on 4 vCPUs (AMD EPYC)."]}}